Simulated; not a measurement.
{"formula": "MnNiZn6", "space_group": "P4/mmm", "property": "magnetic moments under pressure", "method": {"name": "r²SCAN, from cells of slightly less and more volume with the shape and atoms relaxed, at 0 K", "program": "dft", "known_error": "In our tests of r²SCAN on three strongly magnetic metals, the net moment's fall with pressure was within 12% of the measured one in two of them, but three times too small in YFe₂, and in 29 crystals whose d ln m/d ln V was 1 or more, another meta-GGA found no magnetic order in half, and typically differed by a factor of two in the rest."}, "notes": ["The remaining notes are on the crystal's structure and ground state.", "r²SCAN can give a metal moments that are too large, or that the real one lacks, and can choose the wrong order."], "structure": {"cell": {"a": 5.32, "c": 3.734}, "sites": [["Mn", "1a", 0, 0, 0], ["Ni", "1c", 0.5, 0.5, 0], ["Zn", "2f", 0, 0.5, 0], ["Zn", "4k", 0.2564, 0.2564, 0.5]], "relaxed_in": "r²SCAN", "starting_structure": "a calculated one from the Alexandria database"}, "values": {"log_moment_slope_with_log_volume": 0.74, "hydrostatic_bulk_modulus_GPa": 112}, "ground_state": {"method": "r²SCAN", "program": "dft", "energy_above_hull_meV_per_atom": 27, "magnetic_order": "antiferromagnetic"}, "notes_on_the_results": {"notes": ["With 2% less and more volume (steps of 0.02 in ln V), and the shape and atoms relaxed, in the same magnetic order, the pressure changes by +2.35 and −2.13 GPa, which is a bulk modulus of 112 GPa. Each 1% of volume changes a by 0.35% and c by 0.29%.", "The integral of the spin density's size, which is 0.53 μB per atom, changes by −1.50% when squeezed and by +1.45% when stretched, so d ln m/d ln V is 0.74."]}, "run_times": {"this_property": ["r²SCAN relaxation in a fixed cell, 7 runs (16 atoms, 8×8×8 k-mesh, spin-polarised): from 15 s (1 step) to 51 s (3 steps) on 16 vCPUs, summing to 3.2 min."]}}